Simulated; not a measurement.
{"film": "amorphous In–Ga–Zn oxide (In:Ga:Zn = 1:3:6)", "defect": "one H in an oxygen vacancy", "method": "Plane-wave PAW DFT in VASP 6.6.1, with the potentials In_d, Ga_d_GW, Zn, O and H, at 450 eV, in a periodic amorphous cell of about 72 metal atoms, made self-consistent at the one k-point (¼, ¼, ¼). Each run begins with a rough one in PBEsol, which in a charged cell gives a BRMIX warning, as it starts from neutral atoms. Every run is a single point at a structure that r²SCAN relaxed in our DFT code, in a cell that a learned potential had quenched. A defect's structure is a minimum from a search about one site. It needn't be the lowest there, nor its charge the stable one. The cell has one defect for about 100 O, and a uniform background cancels any charge. Its O are matched to the perfect film's by the least movement, which also names any vacant site, and a distance from the defect is from the nearest of that site and its H. r²SCAN and LAK are meta-GGAs, and HSE06 is a screened hybrid. A shift is a core electron's binding energy, as XPS sees it, less its element's mean in the perfect cell. An initial-state shift has no hole, and is that of the depth of r²SCAN's 1s level, for the metals too. A shift with the hole comes from the cost in total energy of taking an electron from one atom's O 1s, In 3d, Ga 2p or Zn 2p shell and out of the cell, while the valence electrons relax, without spin, and the atoms and the other core electrons are held. That cost less the 1s level's depth is set against its mean over eight O, or two atoms of that metal, drawn at random from the perfect cell, and the difference is added to the initial-state shift. A defect's cell is aligned with the perfect one on the levels of the half of the atoms that lie furthest from the defect. The atoms described are any hydroxyl's O, the nearest metal to any H on metal and, where electrons are trapped, the nearby metal or pair of metals whose spheres gain most s electrons in r²SCAN. Beside an H, those must also match the metals that hold the electrons in our DFT code. If that leaves no O or no metal, the most changed one is added, which is that within 4 Å whose 1s level the defect moves most, up or down. In, Ga and Zn count as bonded to O within 2.65, 2.35 and 2.5 Å, and to H within 2.45, 2.2 and 2.25, and H to O within 1.3.", "film's_making": "The film is modelled by 8 cubic, periodic and stoichiometric cells of 154 atoms, with no surface and no hydrogen of their own. A learned potential cooled each from a melt, at 10 K/ps from 1,900 to 700 K, at no pressure. r²SCAN relaxed the cells to zero pressure, though a cube keeps a shear stress of about 1 GPa, and aged them: it put a vacancy (neutral, and +2) or a proton at each O, or a hydride beside each metal atom, relaxed, undid that and relaxed again, and kept any form that was over 0.04 eV lower with no O–O or metal–metal bond. A wider search can still find lower ones. A sputtered or ALD film isn't made so, and its structure may differ.", "known_errors": "An initial-state shift can have the wrong sign beside a defect: in our first 450 or so defects, r²SCAN's hole added 0.4 to 1.0 eV at a hydroxyl, and took 0.3 to 1.0 eV from a metal with trapped electrons, 0.2 ± 0.1 from a hydride's metal and 0.1 ± 0.2 from an O beside a vacancy. Beside a charged defect that was alone, with no free carriers, the shifts would be roughly 0.2 eV higher for each positive charge and lower for each negative one, which can be 100% of them, and that isn't added. The few drawn atoms leave the zero of the shifts with a hole unsure by about 0.04 eV, or 8% of a shift of 0.5 eV. In five defects' cells, a cutoff of 600 eV or four k-points moved r²SCAN's shifts by at most 0.01 eV, or 2% of their mean size. Between gases, such shifts were within about 5% of those of PySCF with all electrons, though each metal had only two or three gases. No larger cell was tried, and no second code has repeated a film.", "lab_check": "Against hydroxyls' measured O 1s shifts in eight crystalline hydroxides and oxyhydroxides, r²SCAN's were 14% (0.16 eV) off on average, mostly too small, which passes our bar of 25%. LAK's and HSE06's were 12% off. In amorphous InGaZnO₄, ZnGa₂O₄ and ZnAl₂O₄, seven separations of O 1s from a metal's line, less the same in that metal's own oxide, were 92% (0.23 eV) off in r²SCAN, which misses that bar, though the sources themselves scatter by 0.1 to 0.3 eV. The shifts of metal–metal bonds in GaSe and InSe had the right sign and were 33% too small, but are too few for a test. No shift at a vacancy or a hydride was checked.", "series": "XPS shifts: single H atoms in oxygen vacancies in amorphous In–Ga–Zn oxide (In:Ga:Zn = 1:3:6)", "cell": {"name": "cell 1, site 138", "atoms_with_no_defect": "In7 Ga21 Zn42 O84", "side_Å": 12.53, "film's_density_g/cm³": 5.44}, "charge": "+1", "hydrogen_is": "H on metal", "metals_about_the_vacant_site_in_the_perfect_film": "Ga2Zn2", "atoms_within_4_Å_of_the_defect_or_described_below,_by_their_numbers_in_this_cell,_xyz_in_Å": "the vacant site: -0.06 0.01 0.28; H 153: 0.00 0.00 0.00; Ga 15: 1.37 -0.13 -0.90; Zn 69: -1.01 0.91 -1.38; Zn 50: -0.63 -2.16 1.31; O 126: 0.71 0.67 -2.46; O 134: -0.45 -0.76 2.94; O 108: 2.73 0.67 -0.04; O 86: 1.73 -1.77 -1.57; O 147: -2.19 -0.42 -2.04; Ga 25: -0.54 1.05 3.08; O 84: -1.97 1.61 2.01; O 123: -0.86 -2.97 -0.40; Zn 42: 2.41 1.24 1.76; O 145: -1.71 2.56 -0.92; O 74: 0.94 1.98 2.64; Zn 63: -3.14 0.02 1.46; O 130: -2.55 -1.84 1.68; Zn 39: -1.53 -2.26 -2.04; Zn 34: 1.36 -1.45 3.36; O 79: 1.00 -2.98 2.20; Zn 66: -1.88 3.23 0.86; Zn 48: 0.91 -1.26 -3.50", "atoms": [{"line": "O 1s of atom 134", "is": "the most changed O within 4 Å", "neighbours_(and_how_many_O_each_metal_has)": "Ga at 1.82 Å (4 O), Zn at 1.98 Å (4 O), Zn at 2.16 Å (4 O), Zn at 2.19 Å (5 O)", "from_the_defect_Å": 2.8, "in_the_perfect_film": "Ga at 1.83 Å (4 O), Zn at 1.94 Å (4 O), Zn at 2.06 Å (5 O), Zn at 2.48 Å (5 O)", "moved_from_there_Å": 0.28, "initial-state_shift_in_r²SCAN_eV": -0.18, "of_which_the_change_from_the_perfect_film_eV": 0.3, "shift_with_the_hole_eV": {"r²SCAN": -0.23, "LAK": -0.24, "HSE06": -0.23}}, {"line": "Ga 2p of atom 15", "is": "the nearest metal to an H on metal", "neighbours": "O at 1.80, 1.81 and 1.87 Å; H at 1.65 Å; nearest metal Zn at 2.64 Å", "from_the_defect_Å": 1.65, "in_the_perfect_film": "O at 1.79, 1.82, 1.86 and 1.89 Å; nearest metal Zn at 2.77 Å", "moved_from_there_Å": 0.1, "initial-state_shift_in_r²SCAN_eV": -0.03, "of_which_the_change_from_the_perfect_film_eV": 0.14, "shift_with_the_hole_eV": {"r²SCAN": -0.19, "LAK": -0.2, "HSE06": -0.2}}], "other_atoms_within_4_Å": {"columns": "the atom (and its neighbours), its distance from the defect in Å, its initial-state shift in r²SCAN, and the change in that from the perfect film, in eV", "rows": ["Zn 69 (3 O and 1 H, was 4 O) 1.94 0.17 0.49", "Zn 50 (4 O, was 5 O) 2.47 -0.13 0.23", "O 126 (GaZn3) 2.64 -0.06 -0.05", "O 108 (GaZn2) 2.81 0.08 0.02", "O 86 (InGaZn) 2.93 -0.35 -0.14", "O 147 (GaZn2) 3.02 -0.43 0.05", "Ga 25 (4 O) 3.02 -0.02 0.26", "O 84 (GaZn3) 3.04 -0.04 -0.22", "O 123 (Zn3) 3.12 -0.89 -0.03", "Zn 42 (4 O) 3.13 0.08 0.11", "O 145 (Zn3) 3.21 -0.63 0.06", "O 74 (GaZn2) 3.23 -0.17 0.08", "Zn 63 (4 O) 3.31 -0.19 -0.16", "O 130 (InZn3) 3.41 -0.38 -0.16", "Zn 39 (4 O) 3.42 -0.85 0.00", "Zn 34 (4 O) 3.70 -0.30 -0.03", "O 79 (Zn4) 3.71 -0.05 -0.21", "Zn 66 (4 O) 3.75 -0.17 -0.09", "Zn 48 (5 O) 3.83 -0.58 -0.02"]}, "initial-state_shifts_in_r²SCAN_of_the_cell's_83_O": {"mean_change_from_the_perfect_film_of_the_11_within_4_Å_eV": -0.03, "greatest_eV": {"here": 1.13, "at_the_same_sites_in_the_perfect_film": 0.93}, "number_over_+0.8_eV": {"here": 2, "at_the_same_sites_in_the_perfect_film": 2}}, "rough_addition_to_the_shifts_beside_the_defect_if_it_were_alone,_with_no_background_or_free_carriers,_as_a_point_charge_in_the_film's_calculated_static_permittivity_eV": 0.23, "mean_seconds_for_one_hole_on_16_vCPUs,_with_the_last_two_starting_from_r²SCAN's_orbitals": {"the start in PBEsol": 237, "r²SCAN": 306, "LAK": 413, "HSE06": 2668}, "run_times": ["r²SCAN ground state, with core levels and field gradients, in VASP, 2 runs (154 atoms): 414 to 744 s each on 16 vCPUs (AMD EPYC, Intel Xeon).", "single points with a core hole in r²SCAN, then LAK, then HSE06, in VASP, 2 runs (154 atoms): 3,240 to 4,013 s each on 16 vCPUs (AMD EPYC).", "LAK ground state, with core levels and field gradients, in VASP (154 atoms): 1,141 s on 16 vCPUs (Intel Xeon).", "HSE06 ground state, with core levels and field gradients, in VASP (154 atoms): 1,652 s on 16 vCPUs (Intel Xeon)."]}